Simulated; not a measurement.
{"formula": "InP", "space_group": "F-43m", "property": "the electronic and static permittivities, Born charges and optical vibrations at Γ", "method": {"name": "the dielectric response, starting from the crystal as relaxed in r²SCAN+rVV10", "program": "our DFT code", "run_in": "r²SCAN+rVV10", "as_run": ["Our DFT code calculated the response to a field by perturbation theory in r²SCAN, and the vibrations at Γ from displacements in r²SCAN+rVV10, for the relaxed crystal."], "by_quantity": ["birefringence: r²SCAN, of the electrons alone, at long wavelengths; in size", "electronic permittivity: r²SCAN", "refractive index: r²SCAN, of the electrons alone, at long wavelengths"], "in_general": "Perturbation theory gives the electronic permittivity and, except in most magnets, the Born charges. Where it can't take the ground state's functional, another stands in. Harmonic vibrations give the ions' part. Against measurements, r²SCAN's electronic permittivity was typically 5% off (HSE06's 2%), at worst 31% high or 66% low, and the top frequency 3%. Across 120 crystals, r²SCAN's static permittivity was typically 4% off below 20, and 21% above. Our DFT code gives the electrons' response and force constants. A repeat uses VASP. Our own scripts take slopes where runs give only forces or Berry phases, impose symmetry and sum rules, find the modes, and apply Gonze and Lee's formulas.", "caveats": ["In our tests r²SCAN's ε∞ was 7% above measurement in GaAs, but 29% in Cu₂O, whose band edge has d states."]}, "notes": ["Our DFT code calculated the response to a field by perturbation theory in r²SCAN, and the vibrations at Γ from displacements in r²SCAN+rVV10, for the relaxed crystal."], "caution": "Some of these results are doubtful; see the notes after them.", "structure": {"cell": {"a": 5.886}, "sites": [["In", "4a", 0, 0, 0], ["P", "4c", 0.25, 0.25, 0.25]], "relaxed_in": "r²SCAN+rVV10", "starting_structure": "a measured one from the Crystallography Open Database"}, "values": {"electronic_permittivity": "9.62 (in r²SCAN)", "static_permittivity": 12.5, "refractive_index": "3.102 (in r²SCAN)", "birefringence": "0 (in r²SCAN)", "lowest_optical_vibration_at_Γ_in_cm⁻¹": 300, "highest_vibration_at_Γ_without_the_longitudinal_shift_in_cm⁻¹": 300, "highest_vibration_at_Γ_with_the_longitudinal_shift_in_cm⁻¹": 342}, "notes_on_the_results": {"notes": ["Electronic permittivity ε∞, with the ions held: 9.62. Well below the gap and above the vibrations, the mean gives a refractive index of 3.102. In r²SCAN, whose gaps are usually too narrow, the least direct gap is only 1.06 eV, so the index and the figures that follow from it may be too large. In our tests r²SCAN's ε∞ was 7% above measurement in GaAs, but 29% in Cu₂O, whose band edge has d states.", "Born charges in e, as means over directions: In +2.56, P −2.56.", "Static permittivity, with the ions free and the cell held: 12.5. The ions' part comes from the vibration at 300 cm⁻¹, whose kinetic energy is 79% P and 21% In.", "Optical vibrations at Γ, without the longitudinal shift, in cm⁻¹: 300* (×3). Those marked * are infrared-active. With the field that a long polar wave brings, the highest frequency in any direction is 342 cm⁻¹."], "on_the_method": {"caveats": ["In r²SCAN, whose gaps are usually too narrow, the least direct gap is only 1.06 eV, so the index and the figures that follow from it may be too large."]}}, "run_times": {"this_calculation": ["Our DFT code, r²SCAN+rVV10 finite-difference Γ-point phonons with their ground state (2 atoms, 432 k-points): 15 s on 4 vCPUs (Intel Xeon).", "Our DFT code, r²SCAN DFPT permittivity and Born charges with their ground state (2 atoms, 432 k-points, 1,536-point non-uniform k-mesh for the field's response in a reduced basis): 64 s on 4 vCPUs (Intel Xeon).", "Together these used 5.3 vCPU-minutes."]}}